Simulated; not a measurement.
{"formula": "NbRuSb", "space_group": "F-43m", "property": "point defect", "of": {"defect": "Sn on Sb's site"}, "method": {"name": "r²SCAN supercell at one k-point, searched from several starting structures in PBEsol, corrected for its size, and set against HSE06's band edges", "program": "VASP 6.6.1, with our DFT code for the band edges and the permittivity, and pydefect 0.10.1 for the correction", "known_error": "Twenty-four acceptors' levels were 0.26 eV from measured ones on average, and mostly too deep; formation energies were 0.5 eV off for Schottky and Frenkel pairs, nearly all in halides, and a like calculation of neutral oxygen vacancies was 0.8 eV off."}, "notes": ["Charges from +1 to −1 were calculated, in a supercell of 48 atoms whose images lie 10.7 Å apart. There, at one mean-value k-point, away from Γ, VASP relaxed six defect structures with PBEsol, and then, with r²SCAN, the best at each charge that the defect held. A relaxation stops, often at its first step in the second functional, once it is predicted to gain under 4 meV more in the first or 8 meV in the second, and that gain is counted. One that runs out of steps may have up to 50 meV left. The size correction (after Kumagai and Oba) uses a static permittivity of 35.", "This method can miss carriers that trap themselves on low-spin Co in its oxides, so it may miss one on Ru here, and a shallow level may in truth be deep.", "Only the nearest neighbours are listed, so longer bonds may be left out."], "caution": "The crystal's structure or ground state is in some doubt; see the notes after the results.", "structure": {"cell": {"a": 6.162}, "sites": [["Nb", "4a", 0, 0, 0], ["Ru", "4c", 0.25, 0.25, 0.25], ["Sb", "4b", 0.5, 0.5, 0.5]], "relaxed_in": "r²SCAN", "starting_structure": "a calculated one from the Materials Project"}, "values": {"host_band_gap_eV": 1.02, "stable_charges": [0, -1], "transition_levels": [{"charges": "0/-1", "above_valence_band_eV": 0.01, "below_conduction_band_eV": 1.01, "kind": "shallow acceptor"}], "formation_energy_with_fermi_level_at_valence_band_top_eV": {"0": 0.7, "-1": 0.71}, "formation_energy_with_fermi_level_in_mid_gap_eV": 0.2, "growth_for_these_energies": {"favours_the_defect": "most", "chemical_potentials_from_elements_at_0_K_eV": {"Sn": -0.01, "Sb": -0.59}, "in_equilibrium_with": ["solid NbSn₂ from the Materials Project", "solid Nb₆Sn₅ from the Materials Project", "solid Nb₂Ru₃Sn₂ from OQMD"]}}, "ground_state": {"method": "r²SCAN", "program": "our DFT code", "energy_above_hull_meV_per_atom": 0, "magnetic_order": "none"}, "notes_on_the_results": {"notes": ["Aligned by the mean electrostatic potential, HSE06's valence-band top lies 0.29 eV below r²SCAN's, and its conduction-band bottom 0.17 eV above r²SCAN's, whose gap is 0.55 eV with the supercell's settings. These values leave out spin–orbit coupling, which narrows the ground state's gap by 0.02 eV. Unless it is said below, a deep level stays put while those edges move, so its depth changes by that edge's shift.", "The level (0/−1) is shallow: no deeper state of its hole was found by a search that began in PBEsol, and a hydrogen-like model with a calculated band mass of 0.73 free-electron masses binds it by under 0.01 eV.", "At a charge of −1, it has 4 Ru at 2.70 Å and 6 Nb at 3.07 Å, where Sb had 4 Ru at 2.67 Å and 6 Nb at 3.08 Å.", "With the Fermi level less than 0.31 eV below the conduction-band bottom its energy is below zero, so it would form until it had pushed the Fermi level back.", "The remaining notes are on the crystal's structure and ground state.", "Without spin–orbit coupling, a narrow gap in r²SCAN of a compound of Sb, Te, Hg or Tl can be too wide as well as too narrow."]}, "run_times": {"this_property": ["Our DFT code, r²SCAN single point (3 atoms, 6×6×6 k-mesh): 6 s on 4 vCPUs (AMD EPYC).", "Our DFT code, HSE06 single point with band energies (3 atoms, 6×6×6 k-mesh, bands at 3 k-points): 20 s on 16 vCPUs (AMD EPYC).", "Our DFT code, r²SCAN single point with band energies (3 atoms, 7×7×7 k-mesh, bands at 4 k-points): 5 s on 4 vCPUs (AMD EPYC).", "Our DFT code, r²SCAN DFPT Γ-point phonons, permittivity and Born charges with their ground state (3 atoms, 6×6×6 k-mesh, further k-points of its own for the field's response): 14 s on 4 vCPUs (AMD EPYC).", "pydefect, finite-size charge corrections, 5 runs: 2 to 3 s each on 4 vCPUs (Intel Xeon), summing to 11 s.", "Its runs, timed or not, include those on the perfect crystal, and any on an element, but not those behind its hull of competing phases."]}}